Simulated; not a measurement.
{"series": "the reactions of one O vacancy (at O213, a vacancy of O) in a stack of Al₂O₃ on Si(001), by the reagent", "what_changes": "the reagent", "about": "These values are gathered from the members' own records, and the series may have further members that aren't given here. A pair of members is compared in the methods that have both. The methods disagree on it if two put it in opposite orders, each by more than any stated margin, and it's otherwise too close to tell if one is within that margin. Signs are counted likewise. A percentage is null where the mean size is within the margin. Agreement between methods doesn't show that they're right.", "quantities": [{"quantity": "the barrier from the start, in eV", "methods_and_checks": [{"for": ["H that leaves"], "about": "Plane-wave PAW DFT, with waves that fade out about a cutoff of 510 eV and end at 561, the one k-point (¼, ¼, ¼) and 0.01 eV of Gaussian smearing. A learned potential proposed each route, and r²SCAN and HSE06 each relaxed its ends and its elastic band, unless a member's note says otherwise. The other hybrids are single points on HSE06's path, and the other functionals on r²SCAN's. Each member has its own lowest route, so the partner atoms can differ, as well as what the series changes. A route has a start and an end. Each is this route's own local minimum, with the reactants or the products side by side, and their lowest form can lie well under it. Against 10 measured activation energies of H₂'s reaction with dangling bonds and of the H's loss, with zero-point terms, HSE06 was 0.35 eV off on average (16% of their size). That missed our marks, but beat predicting no change between like cases. The others' mean misses were: HISS 0.36 eV (17%), r²SCAN 0.39 eV (18%). At the Si and Ge of a channel, its barriers counted from H₂ in the gas were on average 0.33 eV too low (21%), and its energies to free an H atom 0.48 eV too high (18%). Some of the measured barriers count from H₂ dissolved in the oxide, which could move that first error by 0.1 eV (6%) either way. Those are all in Si, SiGe, SiC or SiO₂, and no other material's, passivant's or step's energy was checked. On Al₂O₃ on Si(001): The disorder of so small a cell leaves a built-in field of about 0.7 V/nm in the film, in HSE06, which shifts its levels with depth."}, {"for": ["H₂"], "about": "Plane-wave PAW DFT, with waves that fade out about a cutoff of 510 eV and end at 561, the one k-point (¼, ¼, ¼) and 0.01 eV of Gaussian smearing. A learned potential proposed each route, and r²SCAN and HSE06 each relaxed its ends and its elastic band, unless a member's note says otherwise. The other hybrids are single points on HSE06's path, and the other functionals on r²SCAN's. Each member has its own lowest route, so the partner atoms can differ, as well as what the series changes. A route has a start and an end. Each is this route's own local minimum, with the reactants or the products side by side, and their lowest form can lie well under it. A site alone was relaxed once from the clean stack's structure, with no search for lower forms. Against 10 measured activation energies of H₂'s reaction with dangling bonds and of the H's loss, with zero-point terms, HSE06 was 0.35 eV off on average (16% of their size). That missed our marks, but beat predicting no change between like cases. The others' mean misses were: HISS 0.36 eV (17%), r²SCAN 0.39 eV (18%). At the Si and Ge of a channel, its barriers counted from H₂ in the gas were on average 0.33 eV too low (21%), and its energies to free an H atom 0.48 eV too high (18%). Some of the measured barriers count from H₂ dissolved in the oxide, which could move that first error by 0.1 eV (6%) either way. Those are all in Si, SiGe, SiC or SiO₂, and no other material's, passivant's or step's energy was checked. On Al₂O₃ on Si(001): The disorder of so small a cell leaves a built-in field of about 0.7 V/nm in the film, in HSE06, which shifts its levels with depth."}], "members": [{"member": "H that leaves", "note": "The step is H in the O vacancy → the vacancy + H on a nearby anion, in a cell of charge +1.", "HSE06": 3.26, "HISS": 3.52, "r²SCAN": 3.32}, {"member": "H₂", "note": "The step is the O vacancy + H₂ → 2 H on its cations. The two paths differ in whether Al168–O186 changes, so some of the functionals' spread may come from that.", "HSE06": 0.78, "HISS": 0.82, "r²SCAN": 0.7, "r²SCAN+rVV10": 0.71, "RPBE": 0.81}], "agreement": {"margin": 0.05, "all methods": {"on_each_member's_sign": {"agree": 2, "disagree": 0}, "on_each_pair's_order": {"agree": 1, "disagree": 0}}, "HISS against HSE06": {"on_each_member's_sign": {"agree": 2, "disagree": 0}, "on_each_pair's_order": {"agree": 1, "disagree": 0}, "mean_difference": 0.15, "mean_absolute_difference_as_percent_of_the_mean_size": 7.4, "mean_absolute_difference_in_changes_between_members_as_percent_of_their_mean_size": 8.9}, "r²SCAN against HSE06": {"on_each_member's_sign": {"agree": 2, "disagree": 0}, "on_each_pair's_order": {"agree": 1, "disagree": 0}, "mean_difference": -0.01, "mean_absolute_difference_as_percent_of_the_mean_size": 3.5, "mean_absolute_difference_in_changes_between_members_as_percent_of_their_mean_size": 5.6}}}, {"quantity": "the reverse barrier, in eV", "methods_and_checks": [{"for": ["H that leaves"], "about": "Plane-wave PAW DFT, with waves that fade out about a cutoff of 510 eV and end at 561, the one k-point (¼, ¼, ¼) and 0.01 eV of Gaussian smearing. A learned potential proposed each route, and r²SCAN and HSE06 each relaxed its ends and its elastic band, unless a member's note says otherwise. The other hybrids are single points on HSE06's path, and the other functionals on r²SCAN's. Each member has its own lowest route, so the partner atoms can differ, as well as what the series changes. A route has a start and an end. Each is this route's own local minimum, with the reactants or the products side by side, and their lowest form can lie well under it. Against 10 measured activation energies of H₂'s reaction with dangling bonds and of the H's loss, with zero-point terms, HSE06 was 0.35 eV off on average (16% of their size). That missed our marks, but beat predicting no change between like cases. The others' mean misses were: HISS 0.36 eV (17%), r²SCAN 0.39 eV (18%). At the Si and Ge of a channel, its barriers counted from H₂ in the gas were on average 0.33 eV too low (21%), and its energies to free an H atom 0.48 eV too high (18%). Some of the measured barriers count from H₂ dissolved in the oxide, which could move that first error by 0.1 eV (6%) either way. Those are all in Si, SiGe, SiC or SiO₂, and no other material's, passivant's or step's energy was checked. On Al₂O₃ on Si(001): The disorder of so small a cell leaves a built-in field of about 0.7 V/nm in the film, in HSE06, which shifts its levels with depth."}, {"for": ["H₂"], "about": "Plane-wave PAW DFT, with waves that fade out about a cutoff of 510 eV and end at 561, the one k-point (¼, ¼, ¼) and 0.01 eV of Gaussian smearing. A learned potential proposed each route, and r²SCAN and HSE06 each relaxed its ends and its elastic band, unless a member's note says otherwise. The other hybrids are single points on HSE06's path, and the other functionals on r²SCAN's. Each member has its own lowest route, so the partner atoms can differ, as well as what the series changes. A route has a start and an end. Each is this route's own local minimum, with the reactants or the products side by side, and their lowest form can lie well under it. A site alone was relaxed once from the clean stack's structure, with no search for lower forms. Against 10 measured activation energies of H₂'s reaction with dangling bonds and of the H's loss, with zero-point terms, HSE06 was 0.35 eV off on average (16% of their size). That missed our marks, but beat predicting no change between like cases. The others' mean misses were: HISS 0.36 eV (17%), r²SCAN 0.39 eV (18%). At the Si and Ge of a channel, its barriers counted from H₂ in the gas were on average 0.33 eV too low (21%), and its energies to free an H atom 0.48 eV too high (18%). Some of the measured barriers count from H₂ dissolved in the oxide, which could move that first error by 0.1 eV (6%) either way. Those are all in Si, SiGe, SiC or SiO₂, and no other material's, passivant's or step's energy was checked. On Al₂O₃ on Si(001): The disorder of so small a cell leaves a built-in field of about 0.7 V/nm in the film, in HSE06, which shifts its levels with depth."}], "members": [{"member": "H that leaves", "note": "The step is H in the O vacancy → the vacancy + H on a nearby anion, in a cell of charge +1.", "HSE06": 0.82, "HISS": 0.85, "r²SCAN": 0.75}, {"member": "H₂", "note": "The step is the O vacancy + H₂ → 2 H on its cations. The two paths differ in whether Al168–O186 changes, so some of the functionals' spread may come from that.", "HSE06": 1.87, "HISS": 2.09, "r²SCAN": 1.88, "r²SCAN+rVV10": 1.85, "RPBE": 1.75}], "agreement": {"margin": 0.05, "all methods": {"on_each_member's_sign": {"agree": 2, "disagree": 0}, "on_each_pair's_order": {"agree": 1, "disagree": 0}}, "HISS against HSE06": {"on_each_member's_sign": {"agree": 2, "disagree": 0}, "on_each_pair's_order": {"agree": 1, "disagree": 0}, "mean_difference": 0.125, "mean_absolute_difference_as_percent_of_the_mean_size": 9.3, "mean_absolute_difference_in_changes_between_members_as_percent_of_their_mean_size": 18.1}, "r²SCAN against HSE06": {"on_each_member's_sign": {"agree": 2, "disagree": 0}, "on_each_pair's_order": {"agree": 1, "disagree": 0}, "mean_difference": -0.03, "mean_absolute_difference_as_percent_of_the_mean_size": 3.0, "mean_absolute_difference_in_changes_between_members_as_percent_of_their_mean_size": 7.6}}}, {"quantity": "the reaction energy, in eV", "methods_and_checks": [{"for": ["H that leaves"], "about": "Plane-wave PAW DFT, with waves that fade out about a cutoff of 510 eV and end at 561, the one k-point (¼, ¼, ¼) and 0.01 eV of Gaussian smearing. A learned potential proposed each route, and r²SCAN and HSE06 each relaxed its ends and its elastic band, unless a member's note says otherwise. The other hybrids are single points on HSE06's path, and the other functionals on r²SCAN's. Each member has its own lowest route, so the partner atoms can differ, as well as what the series changes. A route has a start and an end. Each is this route's own local minimum, with the reactants or the products side by side, and their lowest form can lie well under it. Against 10 measured activation energies of H₂'s reaction with dangling bonds and of the H's loss, with zero-point terms, HSE06 was 0.35 eV off on average (16% of their size). That missed our marks, but beat predicting no change between like cases. The others' mean misses were: HISS 0.36 eV (17%), r²SCAN 0.39 eV (18%). At the Si and Ge of a channel, its barriers counted from H₂ in the gas were on average 0.33 eV too low (21%), and its energies to free an H atom 0.48 eV too high (18%). Some of the measured barriers count from H₂ dissolved in the oxide, which could move that first error by 0.1 eV (6%) either way. Those are all in Si, SiGe, SiC or SiO₂, and no other material's, passivant's or step's energy was checked. On Al₂O₃ on Si(001): The disorder of so small a cell leaves a built-in field of about 0.7 V/nm in the film, in HSE06, which shifts its levels with depth."}, {"for": ["H₂"], "about": "Plane-wave PAW DFT, with waves that fade out about a cutoff of 510 eV and end at 561, the one k-point (¼, ¼, ¼) and 0.01 eV of Gaussian smearing. A learned potential proposed each route, and r²SCAN and HSE06 each relaxed its ends and its elastic band, unless a member's note says otherwise. The other hybrids are single points on HSE06's path, and the other functionals on r²SCAN's. Each member has its own lowest route, so the partner atoms can differ, as well as what the series changes. A route has a start and an end. Each is this route's own local minimum, with the reactants or the products side by side, and their lowest form can lie well under it. A site alone was relaxed once from the clean stack's structure, with no search for lower forms. Against 10 measured activation energies of H₂'s reaction with dangling bonds and of the H's loss, with zero-point terms, HSE06 was 0.35 eV off on average (16% of their size). That missed our marks, but beat predicting no change between like cases. The others' mean misses were: HISS 0.36 eV (17%), r²SCAN 0.39 eV (18%). At the Si and Ge of a channel, its barriers counted from H₂ in the gas were on average 0.33 eV too low (21%), and its energies to free an H atom 0.48 eV too high (18%). Some of the measured barriers count from H₂ dissolved in the oxide, which could move that first error by 0.1 eV (6%) either way. Those are all in Si, SiGe, SiC or SiO₂, and no other material's, passivant's or step's energy was checked. On Al₂O₃ on Si(001): The disorder of so small a cell leaves a built-in field of about 0.7 V/nm in the film, in HSE06, which shifts its levels with depth."}], "members": [{"member": "H that leaves", "note": "The step is H in the O vacancy → the vacancy + H on a nearby anion, in a cell of charge +1.", "HSE06": 2.44, "HISS": 2.67, "r²SCAN": 2.57}, {"member": "H₂", "note": "The step is the O vacancy + H₂ → 2 H on its cations. The two paths differ in whether Al168–O186 changes, so some of the functionals' spread may come from that.", "HSE06": -1.1, "HISS": -1.27, "r²SCAN": -1.17, "r²SCAN+rVV10": -1.14, "RPBE": -0.94}], "agreement": {"margin": 0.05, "all methods": {"on_each_member's_sign": {"agree": 2, "disagree": 0}, "on_each_pair's_order": {"agree": 1, "disagree": 0}}, "HISS against HSE06": {"on_each_member's_sign": {"agree": 2, "disagree": 0}, "on_each_pair's_order": {"agree": 1, "disagree": 0}, "mean_difference": 0.03, "mean_absolute_difference_as_percent_of_the_mean_size": 11.3, "mean_absolute_difference_in_changes_between_members_as_percent_of_their_mean_size": 11.3}, "r²SCAN against HSE06": {"on_each_member's_sign": {"agree": 2, "disagree": 0}, "on_each_pair's_order": {"agree": 1, "disagree": 0}, "mean_difference": 0.03, "mean_absolute_difference_as_percent_of_the_mean_size": 5.6, "mean_absolute_difference_in_changes_between_members_as_percent_of_their_mean_size": 5.6}}}]}